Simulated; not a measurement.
{"series": "on Si₀.₅Ge₀.₅(100)-(2×1), with one H on each dimer atom: TiL₄ binds at Si–H and loses L as HL", "what_changes": "the ligand L", "about": "These values are gathered from the members' own records, and the series may have further members that aren't given here. A pair of members is compared in the methods that have both. The methods disagree on it if two put it in opposite orders, each by more than any stated margin, and it's otherwise too close to tell if one is within that margin. Signs are counted likewise. A percentage is null where the mean size is within the margin. Agreement between methods doesn't show that they're right.", "quantities": [{"quantity": "the barrier from the lowest earlier minimum on the surface to the saddle, in eV", "methods_and_checks": [{"for": ["Cl"], "about": "Plane-wave PAW DFT on slabs in the DFT code, with no zero-point terms. A learned potential proposed the structures, r²SCAN+rVV10 converged them, and any other method is a single point on those. This sort of step hasn't been checked against measurements. Where 17 of our saddles' energies from the gas were set against experiments, mostly for small molecules on silicon and metals, r²SCAN+rVV10 was off by 0.38 eV on average (70% of their mean size), and too low in 16. On the same structures the error was 0.30 eV (55%) in rev-vdW-DF2, 0.28 eV (51%) in RPBE. RPBE has no dispersion term, so can put a state that dispersion binds, as it does a large adsorbed molecule, far too high. The methods' agreement is therefore also counted without it. A value “on a cluster” is a hybrid's on the slab, corrected to the named method on a cluster that is cut from it, and so isn't independent of that hybrid's."}, {"for": ["NMe₂", "OiPr"], "about": "Plane-wave PAW DFT on slabs in the DFT code, with no zero-point terms. A learned potential proposed the structures, r²SCAN+rVV10 converged them, and any other method is a single point on those. This sort of step hasn't been checked against measurements. Where 17 of our saddles' energies from the gas were set against experiments, mostly for small molecules on silicon and metals, r²SCAN+rVV10 was off by 0.38 eV on average (70% of their mean size), and too low in 16. On the same structures the error was 0.30 eV (55%) in rev-vdW-DF2, 0.28 eV (51%) in RPBE. RPBE has no dispersion term, so can put a state that dispersion binds, as it does a large adsorbed molecule, far too high. The methods' agreement is therefore also counted without it."}], "members": [{"member": "Cl", "r²SCAN+rVV10": 1.53, "CCSD(T) on a cluster": 1.65, "HSE06-D3(BJ)": 1.44, "rev-vdW-DF2": 1.47, "RPBE": 1.66, "ωB97M-V on a cluster": 1.66}, {"member": "NMe₂", "note": "Only a part of the step has a saddle."}, {"member": "OiPr", "note": "Its own record lists a doubt.", "r²SCAN+rVV10": 1.23, "HSE06-D3(BJ)": 1.12, "rev-vdW-DF2": 1.13, "RPBE": 1.23, "ωB97M-V": 1.4}], "agreement": {"margin": 0.03, "all methods but CCSD(T) on a cluster and RPBE and ωB97M-V on a cluster": {"on_each_member's_sign": {"agree": 2, "disagree": 0}, "on_each_pair's_order": {"agree": 1, "disagree": 0}}, "all methods": {"on_each_member's_sign": {"agree": 2, "disagree": 0}, "on_each_pair's_order": {"agree": 1, "disagree": 0}}, "HSE06-D3(BJ) against r²SCAN+rVV10": {"on_each_member's_sign": {"agree": 2, "disagree": 0}, "on_each_pair's_order": {"agree": 1, "disagree": 0}, "mean_difference": -0.1, "mean_absolute_difference_as_percent_of_the_mean_size": 7.2, "mean_absolute_difference_in_changes_between_members_as_percent_of_their_mean_size": 6.7}, "rev-vdW-DF2 against r²SCAN+rVV10": {"on_each_member's_sign": {"agree": 2, "disagree": 0}, "on_each_pair's_order": {"agree": 1, "disagree": 0}, "mean_difference": -0.08, "mean_absolute_difference_as_percent_of_the_mean_size": 5.8, "mean_absolute_difference_in_changes_between_members_as_percent_of_their_mean_size": 13.3}, "RPBE against r²SCAN+rVV10": {"on_each_member's_sign": {"agree": 2, "disagree": 0}, "on_each_pair's_order": {"agree": 1, "disagree": 0}, "mean_difference": 0.065, "mean_absolute_difference_as_percent_of_the_mean_size": 4.7, "mean_absolute_difference_in_changes_between_members_as_percent_of_their_mean_size": 43.3}}}, {"quantity": "the largest rise on the whole way from the reactants to the products, any desorption included, in eV", "methods_and_checks": [{"for": ["Cl"], "about": "Plane-wave PAW DFT on slabs in the DFT code, with no zero-point terms. A learned potential proposed the structures, r²SCAN+rVV10 converged them, and any other method is a single point on those. This sort of step hasn't been checked against measurements. Where 17 of our saddles' energies from the gas were set against experiments, mostly for small molecules on silicon and metals, r²SCAN+rVV10 was off by 0.38 eV on average (70% of their mean size), and too low in 16. On the same structures the error was 0.30 eV (55%) in rev-vdW-DF2, 0.28 eV (51%) in RPBE. RPBE has no dispersion term, so can put a state that dispersion binds, as it does a large adsorbed molecule, far too high. The methods' agreement is therefore also counted without it. A value “on a cluster” is a hybrid's on the slab, corrected to the named method on a cluster that is cut from it, and so isn't independent of that hybrid's."}, {"for": ["NMe₂", "OiPr"], "about": "Plane-wave PAW DFT on slabs in the DFT code, with no zero-point terms. A learned potential proposed the structures, r²SCAN+rVV10 converged them, and any other method is a single point on those. This sort of step hasn't been checked against measurements. Where 17 of our saddles' energies from the gas were set against experiments, mostly for small molecules on silicon and metals, r²SCAN+rVV10 was off by 0.38 eV on average (70% of their mean size), and too low in 16. On the same structures the error was 0.30 eV (55%) in rev-vdW-DF2, 0.28 eV (51%) in RPBE. RPBE has no dispersion term, so can put a state that dispersion binds, as it does a large adsorbed molecule, far too high. The methods' agreement is therefore also counted without it."}], "members": [{"member": "Cl", "r²SCAN+rVV10": 1.53, "CCSD(T) on a cluster": 1.65, "HSE06-D3(BJ)": 1.44, "rev-vdW-DF2": 1.47, "RPBE": 2.16, "ωB97M-V on a cluster": 1.66}, {"member": "NMe₂", "note": "Its value was withheld."}, {"member": "OiPr", "note": "Its own record lists a doubt.", "r²SCAN+rVV10": 1.25, "HSE06-D3(BJ)": 1.12, "rev-vdW-DF2": 1.13, "RPBE": 1.76, "ωB97M-V": 1.4}], "agreement": {"margin": 0.03, "all methods but CCSD(T) on a cluster and RPBE and ωB97M-V on a cluster": {"on_each_member's_sign": {"agree": 2, "disagree": 0}, "on_each_pair's_order": {"agree": 1, "disagree": 0}}, "all methods": {"on_each_member's_sign": {"agree": 2, "disagree": 0}, "on_each_pair's_order": {"agree": 1, "disagree": 0}}, "HSE06-D3(BJ) against r²SCAN+rVV10": {"on_each_member's_sign": {"agree": 2, "disagree": 0}, "on_each_pair's_order": {"agree": 1, "disagree": 0}, "mean_difference": -0.11, "mean_absolute_difference_as_percent_of_the_mean_size": 7.9, "mean_absolute_difference_in_changes_between_members_as_percent_of_their_mean_size": 14.3}, "rev-vdW-DF2 against r²SCAN+rVV10": {"on_each_member's_sign": {"agree": 2, "disagree": 0}, "on_each_pair's_order": {"agree": 1, "disagree": 0}, "mean_difference": -0.09, "mean_absolute_difference_as_percent_of_the_mean_size": 6.5, "mean_absolute_difference_in_changes_between_members_as_percent_of_their_mean_size": 21.4}, "RPBE against r²SCAN+rVV10": {"on_each_member's_sign": {"agree": 2, "disagree": 0}, "on_each_pair's_order": {"agree": 1, "disagree": 0}, "mean_difference": 0.57, "mean_absolute_difference_as_percent_of_the_mean_size": 41.0, "mean_absolute_difference_in_changes_between_members_as_percent_of_their_mean_size": 42.9}}}, {"quantity": "the saddle's energy from the gas, in eV", "methods_and_checks": [{"for": ["Cl"], "about": "Plane-wave PAW DFT on slabs in the DFT code, with no zero-point terms. A learned potential proposed the structures, r²SCAN+rVV10 converged them, and any other method is a single point on those. This sort of step hasn't been checked against measurements. Where 17 of our saddles' energies from the gas were set against experiments, mostly for small molecules on silicon and metals, r²SCAN+rVV10 was off by 0.38 eV on average (70% of their mean size), and too low in 16. On the same structures the error was 0.30 eV (55%) in rev-vdW-DF2, 0.28 eV (51%) in RPBE. RPBE has no dispersion term, so can put a state that dispersion binds, as it does a large adsorbed molecule, far too high. The methods' agreement is therefore also counted without it. A value “on a cluster” is a hybrid's on the slab, corrected to the named method on a cluster that is cut from it, and so isn't independent of that hybrid's."}, {"for": ["NMe₂", "OiPr"], "about": "Plane-wave PAW DFT on slabs in the DFT code, with no zero-point terms. A learned potential proposed the structures, r²SCAN+rVV10 converged them, and any other method is a single point on those. This sort of step hasn't been checked against measurements. Where 17 of our saddles' energies from the gas were set against experiments, mostly for small molecules on silicon and metals, r²SCAN+rVV10 was off by 0.38 eV on average (70% of their mean size), and too low in 16. On the same structures the error was 0.30 eV (55%) in rev-vdW-DF2, 0.28 eV (51%) in RPBE. RPBE has no dispersion term, so can put a state that dispersion binds, as it does a large adsorbed molecule, far too high. The methods' agreement is therefore also counted without it."}], "members": [{"member": "Cl", "r²SCAN+rVV10": 1.13, "CCSD(T) on a cluster": 1.08, "HSE06-D3(BJ)": 0.84, "rev-vdW-DF2": 1.13, "RPBE": 2.16, "ωB97M-V on a cluster": 1.09}, {"member": "NMe₂", "note": "Only a part of the step has a saddle."}, {"member": "OiPr", "note": "Its own record lists a doubt.", "r²SCAN+rVV10": 0.42, "HSE06-D3(BJ)": 0.12, "rev-vdW-DF2": 0.37, "RPBE": 1.76, "ωB97M-V": 0.43}], "agreement": {"margin": 0.03, "all methods but CCSD(T) on a cluster and RPBE and ωB97M-V on a cluster": {"on_each_member's_sign": {"agree": 2, "disagree": 0}, "on_each_pair's_order": {"agree": 1, "disagree": 0}}, "all methods": {"on_each_member's_sign": {"agree": 2, "disagree": 0}, "on_each_pair's_order": {"agree": 1, "disagree": 0}}, "HSE06-D3(BJ) against r²SCAN+rVV10": {"on_each_member's_sign": {"agree": 2, "disagree": 0}, "on_each_pair's_order": {"agree": 1, "disagree": 0}, "mean_difference": -0.295, "mean_absolute_difference_as_percent_of_the_mean_size": 38.1, "mean_absolute_difference_in_changes_between_members_as_percent_of_their_mean_size": 1.4}, "rev-vdW-DF2 against r²SCAN+rVV10": {"on_each_member's_sign": {"agree": 2, "disagree": 0}, "on_each_pair's_order": {"agree": 1, "disagree": 0}, "mean_difference": -0.025, "mean_absolute_difference_as_percent_of_the_mean_size": 3.2, "mean_absolute_difference_in_changes_between_members_as_percent_of_their_mean_size": 7.0}, "RPBE against r²SCAN+rVV10": {"on_each_member's_sign": {"agree": 2, "disagree": 0}, "on_each_pair's_order": {"agree": 1, "disagree": 0}, "mean_difference": 1.19, "mean_absolute_difference_as_percent_of_the_mean_size": 152.9, "mean_absolute_difference_in_changes_between_members_as_percent_of_their_mean_size": 43.7}}}, {"quantity": "the adsorption energy, in eV", "methods_and_checks": [{"for": ["Cl"], "about": "Plane-wave PAW DFT on slabs in the DFT code, with no zero-point terms. A learned potential proposed the structures, r²SCAN+rVV10 converged them, and any other method is a single point on those. This sort of step hasn't been checked against measurements. Where 17 of our saddles' energies from the gas were set against experiments, mostly for small molecules on silicon and metals, r²SCAN+rVV10 was off by 0.38 eV on average (70% of their mean size), and too low in 16. On the same structures the error was 0.30 eV (55%) in rev-vdW-DF2, 0.28 eV (51%) in RPBE. RPBE has no dispersion term, so can put a state that dispersion binds, as it does a large adsorbed molecule, far too high. The methods' agreement is therefore also counted without it. A value “on a cluster” is a hybrid's on the slab, corrected to the named method on a cluster that is cut from it, and so isn't independent of that hybrid's."}, {"for": ["NMe₂", "OiPr"], "about": "Plane-wave PAW DFT on slabs in the DFT code, with no zero-point terms. A learned potential proposed the structures, r²SCAN+rVV10 converged them, and any other method is a single point on those. This sort of step hasn't been checked against measurements. Where 17 of our saddles' energies from the gas were set against experiments, mostly for small molecules on silicon and metals, r²SCAN+rVV10 was off by 0.38 eV on average (70% of their mean size), and too low in 16. On the same structures the error was 0.30 eV (55%) in rev-vdW-DF2, 0.28 eV (51%) in RPBE. RPBE has no dispersion term, so can put a state that dispersion binds, as it does a large adsorbed molecule, far too high. The methods' agreement is therefore also counted without it."}], "members": [{"member": "Cl", "r²SCAN+rVV10": -0.39, "CCSD(T) on a cluster": -0.56, "HSE06-D3(BJ)": -0.61, "rev-vdW-DF2": -0.34, "RPBE": 0.5, "ωB97M-V on a cluster": -0.56}, {"member": "NMe₂", "note": "Its own record lists a doubt.", "r²SCAN+rVV10": -0.64, "HSE06-D3(BJ)": -0.79, "rev-vdW-DF2": -0.58, "RPBE": 0.54, "ωB97M-V": -0.76}, {"member": "OiPr", "note": "Its own record lists a doubt.", "r²SCAN+rVV10": -0.8, "HSE06-D3(BJ)": -1.0, "rev-vdW-DF2": -0.77, "RPBE": 0.53, "ωB97M-V": -0.97}], "agreement": {"margin": 0.03, "all methods but CCSD(T) on a cluster and RPBE and ωB97M-V on a cluster": {"on_each_member's_sign": {"agree": 3, "disagree": 0}, "on_each_pair's_order": {"agree": 3, "disagree": 0}}, "all methods": {"on_each_member's_sign": {"agree": 0, "disagree": 3}, "on_each_pair's_order": {"agree": 0, "disagree": 1, "too_close_to_tell": 2}}, "HSE06-D3(BJ) against r²SCAN+rVV10": {"on_each_member's_sign": {"agree": 3, "disagree": 0}, "on_each_pair's_order": {"agree": 3, "disagree": 0}, "mean_difference": -0.19, "mean_absolute_difference_as_percent_of_the_mean_size": 31.1, "mean_absolute_difference_in_changes_between_members_as_percent_of_their_mean_size": 17.1}, "rev-vdW-DF2 against r²SCAN+rVV10": {"on_each_member's_sign": {"agree": 3, "disagree": 0}, "on_each_pair's_order": {"agree": 3, "disagree": 0}, "mean_difference": 0.0467, "mean_absolute_difference_as_percent_of_the_mean_size": 7.7, "mean_absolute_difference_in_changes_between_members_as_percent_of_their_mean_size": 7.3}, "ωB97M-V against r²SCAN+rVV10": {"on_each_member's_sign": {"agree": 2, "disagree": 0}, "on_each_pair's_order": {"agree": 1, "disagree": 0}, "mean_difference": -0.145, "mean_absolute_difference_as_percent_of_the_mean_size": 20.1, "mean_absolute_difference_in_changes_between_members_as_percent_of_their_mean_size": 31.2}, "RPBE against r²SCAN+rVV10": {"on_each_member's_sign": {"agree": 0, "disagree": 3}, "on_each_pair's_order": {"agree": 0, "disagree": 1, "too_close_to_tell": 2}, "mean_difference": 1.13, "mean_absolute_difference_as_percent_of_the_mean_size": 185.8, "mean_absolute_difference_in_changes_between_members_as_percent_of_their_mean_size": 107.3}}}, {"quantity": "the reaction energy, in eV", "methods_and_checks": [{"for": ["Cl"], "about": "Plane-wave PAW DFT on slabs in the DFT code, with no zero-point terms. A learned potential proposed the structures, r²SCAN+rVV10 converged them, and any other method is a single point on those. This sort of step hasn't been checked against measurements. Where 17 of our saddles' energies from the gas were set against experiments, mostly for small molecules on silicon and metals, r²SCAN+rVV10 was off by 0.38 eV on average (70% of their mean size), and too low in 16. On the same structures the error was 0.30 eV (55%) in rev-vdW-DF2, 0.28 eV (51%) in RPBE. RPBE has no dispersion term, so can put a state that dispersion binds, as it does a large adsorbed molecule, far too high. The methods' agreement is therefore also counted without it. A value “on a cluster” is a hybrid's on the slab, corrected to the named method on a cluster that is cut from it, and so isn't independent of that hybrid's."}, {"for": ["NMe₂", "OiPr"], "about": "Plane-wave PAW DFT on slabs in the DFT code, with no zero-point terms. A learned potential proposed the structures, r²SCAN+rVV10 converged them, and any other method is a single point on those. This sort of step hasn't been checked against measurements. Where 17 of our saddles' energies from the gas were set against experiments, mostly for small molecules on silicon and metals, r²SCAN+rVV10 was off by 0.38 eV on average (70% of their mean size), and too low in 16. On the same structures the error was 0.30 eV (55%) in rev-vdW-DF2, 0.28 eV (51%) in RPBE. RPBE has no dispersion term, so can put a state that dispersion binds, as it does a large adsorbed molecule, far too high. The methods' agreement is therefore also counted without it."}], "members": [{"member": "Cl", "r²SCAN+rVV10": 1.08, "CCSD(T) on a cluster": 0.8, "HSE06-D3(BJ)": 0.72, "rev-vdW-DF2": 1.03, "RPBE": 1.51, "ωB97M-V on a cluster": 0.8}, {"member": "NMe₂", "note": "Its own record lists a doubt.", "r²SCAN+rVV10": -0.13, "HSE06-D3(BJ)": -0.41, "rev-vdW-DF2": -0.1, "RPBE": 0.7, "ωB97M-V": -0.21}, {"member": "OiPr", "note": "Its own record lists a doubt.", "r²SCAN+rVV10": 0.44, "HSE06-D3(BJ)": 0.06, "rev-vdW-DF2": 0.35, "RPBE": 0.98, "ωB97M-V": 0.33}], "agreement": {"margin": 0.03, "all methods but CCSD(T) on a cluster and RPBE and ωB97M-V on a cluster": {"on_each_member's_sign": {"agree": 3, "disagree": 0}, "on_each_pair's_order": {"agree": 3, "disagree": 0}}, "all methods": {"on_each_member's_sign": {"agree": 2, "disagree": 1}, "on_each_pair's_order": {"agree": 3, "disagree": 0}}, "HSE06-D3(BJ) against r²SCAN+rVV10": {"on_each_member's_sign": {"agree": 3, "disagree": 0}, "on_each_pair's_order": {"agree": 3, "disagree": 0}, "mean_difference": -0.34, "mean_absolute_difference_as_percent_of_the_mean_size": 61.8, "mean_absolute_difference_in_changes_between_members_as_percent_of_their_mean_size": 8.3}, "rev-vdW-DF2 against r²SCAN+rVV10": {"on_each_member's_sign": {"agree": 3, "disagree": 0}, "on_each_pair's_order": {"agree": 3, "disagree": 0}, "mean_difference": -0.0367, "mean_absolute_difference_as_percent_of_the_mean_size": 10.3, "mean_absolute_difference_in_changes_between_members_as_percent_of_their_mean_size": 9.9}, "ωB97M-V against r²SCAN+rVV10": {"on_each_member's_sign": {"agree": 2, "disagree": 0}, "on_each_pair's_order": {"agree": 1, "disagree": 0}, "mean_difference": -0.095, "mean_absolute_difference_as_percent_of_the_mean_size": 33.3, "mean_absolute_difference_in_changes_between_members_as_percent_of_their_mean_size": 5.3}, "RPBE against r²SCAN+rVV10": {"on_each_member's_sign": {"agree": 2, "disagree": 1}, "on_each_pair's_order": {"agree": 3, "disagree": 0}, "mean_difference": 0.6, "mean_absolute_difference_as_percent_of_the_mean_size": 109.1, "mean_absolute_difference_in_changes_between_members_as_percent_of_their_mean_size": 33.1}}}]}